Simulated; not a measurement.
{"series": "Capture at the levels of B_Si–v_N in β-Si₃N₄", "what_changes": "the charge", "about": "These values are gathered from the members' own records, and the series may have further members that aren't given here. A pair of members is compared in the methods that have both. The methods disagree on it if two put it in opposite orders, each by more than any stated margin, and it's otherwise too close to tell if one is within that margin. Signs are counted likewise. A percentage is null where the mean size is within the margin. Agreement between methods doesn't show that they're right.", "quantities": [{"quantity": "the level above the valence band, in eV", "methods_and_checks": ["DFT, in supercells of 120 to 224 sites, with the screened hybrid HSE06, r²SCAN with 1/ε∞ of exact exchange (DD-r²SCAN), the middle-range hybrid HISS and plain r²SCAN. Each has its own band edges and its own curves, along the line between the two charges' minima. A small v is a vacancy. HSE06's levels passed their lab check, missing 55 measured ones, mostly in Si, Ge and GaN, by 0.13 eV on average (10% of the gap), while HISS's and r²SCAN's failed it. HSE06's differences within a host missed by 0.14 eV, nearly their own mean size, its only three in oxides were about 0.4 eV too shallow, and no gate oxide or silicon nitride was checked."], "members": [{"member": "(+2/+1)", "note": "It lies on site 1 of N's 2 kinds (3 Si at a mean 1.73 Å in the crystal). +1 is never the stable charge.", "HSE06": 1.59, "DD-r²SCAN": 2.09, "HISS": 2.16, "r²SCAN": 0.82}, {"member": "(+1/0)", "note": "It lies on site 1 of N's 2 kinds (3 Si at a mean 1.73 Å in the crystal). +1 is never the stable charge.", "HSE06": 0.74, "DD-r²SCAN": 1.42, "HISS": 1.32, "r²SCAN": 0.21}, {"member": "(0/-1)", "note": "It lies on site 1 of N's 2 kinds (3 Si at a mean 1.73 Å in the crystal). -1 is never the stable charge.", "HSE06": 4.83, "DD-r²SCAN": 5.38, "HISS": 5.43, "r²SCAN": 4.17}, {"member": "(-1/-2)", "note": "It lies on site 1 of N's 2 kinds (3 Si at a mean 1.73 Å in the crystal). -1 is never the stable charge. Its own record has further notes.", "HSE06": 4.51, "DD-r²SCAN": 5.23, "HISS": 5.18, "r²SCAN": 3.9}], "agreement": {"margin": 0.03, "all methods": {"on_each_member's_sign": {"agree": 4, "disagree": 0}, "on_each_pair's_order": {"agree": 6, "disagree": 0}}, "DD-r²SCAN against HSE06": {"on_each_member's_sign": {"agree": 4, "disagree": 0}, "on_each_pair's_order": {"agree": 6, "disagree": 0}, "mean_difference": 0.613, "mean_absolute_difference_as_percent_of_the_mean_size": 21.0, "mean_absolute_difference_in_changes_between_members_as_percent_of_their_mean_size": 5.2}, "HISS against HSE06": {"on_each_member's_sign": {"agree": 4, "disagree": 0}, "on_each_pair's_order": {"agree": 6, "disagree": 0}, "mean_difference": 0.605, "mean_absolute_difference_as_percent_of_the_mean_size": 20.7, "mean_absolute_difference_in_changes_between_members_as_percent_of_their_mean_size": 2.1}, "r²SCAN against HSE06": {"on_each_member's_sign": {"agree": 4, "disagree": 0}, "on_each_pair's_order": {"agree": 6, "disagree": 0}, "mean_difference": -0.643, "mean_absolute_difference_as_percent_of_the_mean_size": 22.0, "mean_absolute_difference_in_changes_between_members_as_percent_of_their_mean_size": 5.1}}}, {"quantity": "the mean of the two charges' relaxation energies, in eV", "methods_and_checks": ["DFT, in supercells of 120 to 224 sites, with the screened hybrid HSE06, r²SCAN with 1/ε∞ of exact exchange (DD-r²SCAN), the middle-range hybrid HISS and plain r²SCAN. Each has its own band edges and its own curves, along the line between the two charges' minima. A small v is a vacancy. These missed their lab check: 20 in HSE06, mostly in GaN, were too large by 0.17 eV on average (53% of their mean), as an offset and not a factor, though changes within a host were good to 28%."], "members": [{"member": "(+2/+1)", "note": "It lies on site 1 of N's 2 kinds (3 Si at a mean 1.73 Å in the crystal). +1 is never the stable charge.", "HSE06": 2.1, "DD-r²SCAN": 2.12, "r²SCAN": 1.95}, {"member": "(+1/0)", "note": "It lies on site 1 of N's 2 kinds (3 Si at a mean 1.73 Å in the crystal). +1 is never the stable charge. HSE06's and r²SCAN's rest on an extended curve.", "HSE06": 1.53, "DD-r²SCAN": 1.63, "HISS": 1.71, "r²SCAN": 1.46}, {"member": "(0/-1)", "note": "It lies on site 1 of N's 2 kinds (3 Si at a mean 1.73 Å in the crystal). -1 is never the stable charge.", "HSE06": 0.83, "DD-r²SCAN": 0.89, "r²SCAN": 0.79}, {"member": "(-1/-2)", "note": "It lies on site 1 of N's 2 kinds (3 Si at a mean 1.73 Å in the crystal). -1 is never the stable charge. Its own record has further notes.", "HSE06": 1.87, "HISS": 2.08, "r²SCAN": 1.81}]}, {"quantity": "the classical barrier to capturing an electron, in eV, where the level is in the gap and the curves give one under 2.5", "methods_and_checks": ["DFT, in supercells of 120 to 224 sites, with the screened hybrid HSE06, r²SCAN with 1/ε∞ of exact exchange (DD-r²SCAN), the middle-range hybrid HISS and plain r²SCAN. Each has its own band edges and its own curves, along the line between the two charges' minima. A small v is a vacancy. These missed their lab check: half of 16 in HSE06 were 0.12 to 2.3 eV where the measured activation energy is under 0.09, so a high one doesn't show that the real capture is slow."], "members": [{"member": "(+2/+1)", "note": "It lies on site 1 of N's 2 kinds (3 Si at a mean 1.73 Å in the crystal). +1 is never the stable charge. HSE06's is 0.4 to 0.6, by where the extension begins. DD-r²SCAN's, HISS's and r²SCAN's rest on an extended curve."}, {"member": "(+1/0)", "note": "It lies on site 1 of N's 2 kinds (3 Si at a mean 1.73 Å in the crystal). +1 is never the stable charge. HSE06's and HISS's rest on an extended curve."}, {"member": "(0/-1)", "note": "It lies on site 1 of N's 2 kinds (3 Si at a mean 1.73 Å in the crystal). -1 is never the stable charge. HSE06's, DD-r²SCAN's, HISS's and r²SCAN's rest on an extended curve.", "HSE06": 0.01, "HISS": 0.03, "r²SCAN": 0.0}, {"member": "(-1/-2)", "note": "It lies on site 1 of N's 2 kinds (3 Si at a mean 1.73 Å in the crystal). -1 is never the stable charge. Its own record has further notes.", "DD-r²SCAN": 0.04}]}, {"quantity": "the classical barrier to capturing a hole, in eV, where the level is in the gap and the curves give one under 2.5", "methods_and_checks": ["DFT, in supercells of 120 to 224 sites, with the screened hybrid HSE06, r²SCAN with 1/ε∞ of exact exchange (DD-r²SCAN), the middle-range hybrid HISS and plain r²SCAN. Each has its own band edges and its own curves, along the line between the two charges' minima. A small v is a vacancy. These missed their lab check: half of 16 in HSE06 were 0.12 to 2.3 eV where the measured activation energy is under 0.09, so a high one doesn't show that the real capture is slow."], "members": [{"member": "(+2/+1)", "note": "It lies on site 1 of N's 2 kinds (3 Si at a mean 1.73 Å in the crystal). +1 is never the stable charge.", "HSE06": 0.02, "DD-r²SCAN": 0.0, "HISS": 0.0}, {"member": "(+1/0)", "note": "It lies on site 1 of N's 2 kinds (3 Si at a mean 1.73 Å in the crystal). +1 is never the stable charge. HSE06's and r²SCAN's rest on an extended curve.", "HSE06": 0.09, "DD-r²SCAN": 0.0, "HISS": 0.02}, {"member": "(0/-1)", "note": "It lies on site 1 of N's 2 kinds (3 Si at a mean 1.73 Å in the crystal). -1 is never the stable charge. HSE06's is over 2.5."}, {"member": "(-1/-2)", "note": "It lies on site 1 of N's 2 kinds (3 Si at a mean 1.73 Å in the crystal). -1 is never the stable charge. Its own record has further notes. HSE06's is over 2.5."}]}]}